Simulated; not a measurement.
{"formula": "Na6CdCl8", "space_group": "Fm-3m", "property": "refractive index and optical absorption", "method": {"name": "r²SCAN by independent particles, moved to HSE06's gap, without excitons, local fields, phonons or spin–orbit coupling", "program": "dft", "known_error": "In our tests on 54 crystals with direct gaps over 1.2 eV, it missed the refractive index measured below the gap by 3% on average, while Abbe numbers were about a quarter too high, and absorption near the edge was often only half the measured."}, "notes": ["The onsets rest on HSE06's gap, which is too narrow in such halides, and leave out excitons, which lower a real edge and so take back part of that error. In our tests on five, that gap lay from 1.5 eV under the measured edge of absorption to 0.3 above it.", "The remaining notes are on the crystal's structure and ground state.", "The gap of a halide in r²SCAN is typically 25 to 35% too narrow, by our tests."], "structure": {"cell": {"a": 11.217}, "sites": [["Na", "24d", 0, 0.25, 0.25], ["Cd", "4a", 0, 0, 0], ["Cl", "8c", 0.25, 0.25, 0.25], ["Cl", "24e", 0.2361, 0, 0]], "relaxed_in": "r²SCAN", "starting_structure": "a calculated one from the Materials Project"}, "values": {"refractive_index_at_long_wavelengths": 1.62, "electronic_permittivity": 2.62, "refractive_index_at_589_nm": 1.64, "abbe_number": 45, "onset_of_direct_absorption_at_1_per_μm_eV": 5.9, "onset_above_band_gap_eV": 0.3, "onset_of_direct_absorption_at_10_per_μm_eV": 6.52, "direct_absorption_at_589_nm_per_μm": 0, "efficiency_of_an_ideal_solar_cell_0.5_μm_thick_by_direct_absorption_percent": 0.0}, "ground_state": {"method": "r²SCAN", "program": "dft", "energy_above_hull_meV_per_atom": 0, "magnetic_order": "none"}, "notes_on_the_results": {"notes": ["Every transition is moved up by 0.73 eV, which makes the least direct gap 5.60 eV, as in HSE06. That is also its band gap.", "The transition across r²SCAN's least direct gap, at Γ, is forbidden or nearly so: its Kane energy 2|p|²/m is under 0.01 eV. The first transition at that point whose mean Kane energy is 1 eV or more lies 0.30 eV higher.", "Direct absorption that is under 1 per μm, but can still matter in a thick piece, begins at the least direct gap of 5.60 eV.", "Up to 13 eV, the mean ε₂, smoothed, has 5 peaks, of which the lowest in energy and the most prominent are 1.1 at 7.2 eV, 2.6 at 8.4 eV, 3.8 at 10.5 eV and 4.7 at 12.2 eV."]}, "run_times": {"this_property": ["HSE06 single point with band energies (15 atoms, 16 k-points, bands at 2 k-points): 16 s on 16 vCPUs (AMD EPYC).", "r²SCAN single point with independent-particle optics, 2 runs (15 atoms, 4×4×4 k-mesh): 13 s (1 k-point for the optics, 38 empty bands) and 1.9 min (66 empty bands) on 4 vCPUs (AMD EPYC).", "Together these used 13 vCPU-minutes."]}}